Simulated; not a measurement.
{"formula": "Sr2Pt3ZnSn4", "space_group": "P-4m2", "property": "Mössbauer parameters", "of": {"nucleus": "119Sn"}, "method": {"name": "r²SCAN", "program": "dft", "known_error": "In our tests its isomer shifts missed 27 measured ones by 0.12 mm/s on average, and its splittings were typically a quarter off, and too large for tin(II)."}, "notes": ["The parameters are for atoms at rest. Velocities are for the γ ray of 23.87 keV. The splitting has the sign of eQVzz, for the excited level's tabulated quadrupole moment Q of −132 mb (Stone, IAEA, INDC(NDS)-0833, 2021). A site's number counts its element's sites in the structure's order.", "The isomer shift is against CaSnO₃ or SnO₂, from the density at the nucleus by a straight line that is fitted to the measured shifts of 27 sites. How well it ranks similar crystals hasn't been tested.", "Spin–orbit coupling is left out, which can move the gradients at and beside Pt and Sn. In our tests it moved some heavy elements' by next to nothing, and Bi's in Bi₂Se₃ by over half."], "values": {"sites": {"Sn1": {"isomer_shift_mm_per_s": 1.67, "quadrupole_splitting_mm_per_s": 0.69, "Vzz_1e21_V_per_m2": -8.36, "asymmetry": 0, "Vzz_axis": "along c"}, "Sn2": {"isomer_shift_mm_per_s": 1.69, "quadrupole_splitting_mm_per_s": 0.65, "Vzz_1e21_V_per_m2": -7.8, "asymmetry": 0, "Vzz_axis": "along c"}, "Sn3": {"isomer_shift_mm_per_s": 1.77, "quadrupole_splitting_mm_per_s": 0.07, "Vzz_1e21_V_per_m2": -0.78, "asymmetry": 0.7, "Vzz_axis": "at right angles to c"}}, "mean_isomer_shift_mm_per_s": 1.73}, "structure": {"cell": {"a": 4.609, "c": 10.954}, "sites": [["Sr", "2g", 0, 0.5, 0.2453], ["Pt", "1a", 0, 0, 0], ["Pt", "2g", 0, 0.5, 0.6264], ["Zn", "1b", 0.5, 0.5, 0], ["Sn", "1c", 0.5, 0.5, 0.5], ["Sn", "1d", 0, 0, 0.5], ["Sn", "2g", 0, 0.5, 0.8689]], "relaxed_in": "r²SCAN", "starting_structure": "a calculated one from the Alexandria database"}, "ground_state": {"method": "r²SCAN", "program": "dft", "energy_above_hull_meV_per_atom": 23, "magnetic_order": "none"}, "notes_on_the_results": {"notes": ["At Sn3, a coarser mesh of k-points changes the quadrupole splitting by 0.01 mm/s.", "By Löwdin's projections, Sn1's valence shell holds 1.36 s and 2.71 p electrons, of which the p orbital along the axis of Vzz holds 1.01 electrons, and the two across it 0.85 each on average; Sn2's valence shell holds 1.37 s and 2.71 p electrons, of which the p orbital along the axis of Vzz holds 1.01 electrons, and the two across it 0.85 each on average; Sn3's valence shell holds 1.44 s and 3.10 p electrons, of which the p orbital along the axis of Vzz holds 1.00 electrons, and the two across it 1.05 each on average. These counts move charge from anions to cations, so they compare only between sites with like neighbours, and to about 0.03 electron. In our tests an imbalance of under 0.2 electron followed the gradient poorly. In a few test crystals an s electron was worth about +3.6 mm/s of shift, and a p electron −0.4."]}, "run_times": {"this_property": ["r²SCAN single point with electric field gradients (10 atoms, 1,620 k-points): 28 s on 16 vCPUs (AMD EPYC).", "r²SCAN single point with electric field gradients (10 atoms, 784 k-points): 56 s on 4 vCPUs (AMD EPYC).", "r²SCAN single point (10 atoms, 384 k-points): 48 s on 4 vCPUs (AMD EPYC).", "Together these used 14 vCPU-minutes."]}}